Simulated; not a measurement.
{"formula": "MnFeCo2", "space_group": "P4/mmm", "property": "orbital make-up of the electronic states", "method": {"name": "r²SCAN, with Löwdin's projections of the states", "program": "our DFT code", "known_error": "In our tests on 61 crystals, our DFT code and VASP agreed within 0.05 eV on a centre and 1 point on a share nine times in ten, but another choice of orbitals often changes a share by 10 to 60% of itself, and typically moves a centre by 0.1 eV, or by 0.3 for an early metal's d and 0.7 for a metal's p."}, "notes": ["Our DFT code projects the states on free atoms' orbitals, made orthogonal by Löwdin's method, and our own script averages over energy, so counts and shares are approximate.", "A shell's centre is the mean energy of the middle 80% of its filled states, over all its element's atoms, and its marks are the means around their 10% and 90% points. Its count includes its share of the bonds, so a formally empty shell has one too.", "Energies are from the Fermi level, and states are counted down to −12 eV. A shell may have gaps between its marks, so its centre is a mean and needn't be a level. Weight in a distant band can pull a mark far out, and the centre too.", "Densities of states are of both spins, and are converged to about 5%, except beside narrow peaks and in dips. Those at the Fermi level are averaged over about 0.1 eV, so beside a steep edge they take in its tail.", "The rest of the states lies in shells that aren't named, such as most elements' outer s, or in no orbital, as between the atoms. Most metals' empty p shells aren't projected on, so their neighbours' counts and shares take in part of that weight.", "The remaining notes are on the crystal's structure and ground state.", "r²SCAN puts the magnetic metals Cr, Fe and Co too low in energy beside many of their compounds, so one that has been made can seem unstable, most of all where that element is among its competing phases.", "r²SCAN can give a metal moments that are too large, or that the real one lacks, and can choose the wrong order."], "values": {"filled_shells": {"Mn 3d": {"electrons_per_atom": 5.8, "centre_eV": -1.8, "lower_mark_eV": -3.9, "upper_mark_eV": -0.4}, "Fe 3d": {"electrons_per_atom": 6.7, "centre_eV": -2.76, "lower_mark_eV": -4.7, "upper_mark_eV": -1.0}, "Co 3d": {"electrons_per_atom": 7.8, "centre_eV": -1.94, "lower_mark_eV": -4.0, "upper_mark_eV": -0.5}}, "states_at_the_fermi_level_per_eV_per_atom": 0.47, "mean_states_per_eV_per_atom_in_ranges_from_the_fermi_level": {"−1.5 to 0 eV": 1.89, "−0.3 to 0 eV": 1.01, "0 to 0.3 eV": 0.22, "0 to 1.5 eV": 0.3}, "shares_at_the_fermi_level_percent": {"Co 3d": 65, "Mn 3d": 17, "Fe 3d": 4, "the rest": 14}, "states_at_the_fermi_level_per_eV_per_atom_of_its_element": {"Mn 3d": 0.32, "Fe 3d": 0.08, "Co 3d": 0.61}}, "structure": {"cell": {"a": 2.845, "c": 5.706}, "sites": [["Mn", "1a", 0, 0, 0], ["Fe", "1b", 0, 0, 0.5], ["Co", "2h", 0.5, 0.5, 0.2588]], "relaxed_in": "r²SCAN", "starting_structure": "a guess, made by putting other elements into another crystal's structure, and relaxing or resizing it with learned potentials"}, "ground_state": {"method": "r²SCAN", "program": "our DFT code", "energy_above_hull_meV_per_atom": 19, "magnetic_order": "ferromagnetic"}, "notes_on_the_results": {"notes": ["Within 1.5 eV of the Fermi level the density of states, per eV and atom and averaged over about 0.1 eV, is highest (2.38) at −0.65 eV. It stays above half of that from −2.28 to −0.23 eV. Within 1.5 eV of the Fermi level it is lowest (0.13) at +0.35 eV."]}, "run_times": {"this_property": ["Our DFT code, r²SCAN single point with density of states (4 atoms, 864 k-points, 6,348-point k-mesh for the density of states, spin-polarised): 84 s on 4 vCPUs (Intel Xeon)."]}}